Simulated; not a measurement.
{"formula": "TlPb2BrCl4", "space_group": "C2/m", "property": "relaxed structure and formation energy", "method": {"name": "r²SCAN+rVV10", "program": "dft"}, "notes": ["The values with spin–orbit coupling rest on a further run, with no atom moved. All the others leave it out. In our tests on four compounds of Pb, formation energies lay 0.12 eV per atom below measured enthalpies on average without the coupling, and 0.03 below with it.", "The hull is built from a list of measured and predicted phases of these elements, in the same method. Most of those were relaxed by a learned potential and then loosely by DFT, which in a few left the potential's cell as it was.", "Without spin–orbit coupling, which lowers free atoms of Tl, Pb, Bi and Po, the cohesive energy is too high.", "A label such as Cl1 counts that element's sites, in the structure's order.", "The formation energy is relative to hcp Tl, fcc Pb, solid Br₂ and Cl₂ molecules.", "Our list of phases has no other structure of this formula, so none was compared.", "Without spin–orbit coupling, the gap in r²SCAN+rVV10 of a halide of Tl or Pb is typically about 10% too narrow.", "With spin–orbit coupling a gap in r²SCAN+rVV10 is usually too narrow, so it needn't be nearer the real one than the gap without."], "caution": "Some of these results are doubtful; see the notes after them.", "structure": {"cell": {"a": 14.351, "b": 4.183, "c": 8.088, "beta": 109.61}, "sites": [["Tl", "2a", 0, 0, 0], ["Pb", "4i", 0.1795, 0, 0.6994], ["Br", "2d", 0, 0.5, 0.5], ["Cl", "4i", 0.1885, 0, 0.3319], ["Cl", "4i", 0.3488, 0, 0.0496]], "relaxed_in": "r²SCAN+rVV10", "before_relaxation": {"source": "a calculated one from the Alexandria database", "space_group": "C2/m", "cell": {"a": 15.453, "b": 4.126, "c": 9.913, "beta": 121.18}, "sites": [["Tl", "2a", 0, 0, 0], ["Pb", "4i", 0.1738, 0, 0.7385], ["Br", "2d", 0, 0.5, 0.5], ["Cl", "4i", 0.2173, 0, 0.3078], ["Cl", "4i", 0.3615, 0, 0.0617]]}}, "values": {"formation_energy_eV_per_atom": -1.299, "energy_above_hull_meV_per_atom": 45, "cohesive_energy_eV_per_atom": 3.21, "band_gap_eV": 3.12, "gap_is_direct": false, "least_direct_gap_eV": 3.19, "density_g_per_cm3": 6.1, "volume_Å3_per_atom": 28.59, "magnetic_order": "none", "formation_energy_with_spin_orbit_eV_per_atom": -1.197, "band_gap_with_spin_orbit_eV": 2.57, "least_direct_gap_with_spin_orbit_eV": 2.63, "dimensions_of_bonding": 3, "is_polar": false, "nearest_neighbours_Å": {"Pb–Cl": 2.89, "Tl–Cl": 3.11, "Pb–Br": 3.29}, "neighbours": {"Tl": "6 Cl (2 at 3.11 and 4 at 3.13 Å)", "Pb": "6 Cl at 2.89 to 3.05 Å and 2 Br at 3.29 Å", "Br": "4 Pb at 3.29 Å", "Cl1": "3 Pb (2 at 2.89 and 1 at 3.02 Å) and 1 Tl at 3.11 Å", "Cl2": "3 Pb (2 at 3.04 and 1 at 3.05 Å) and 2 Tl at 3.13 Å"}, "lowest_mixture_of_other_formulas": [{"formula": "TlPb2Cl5", "space_group": "P2_1/c", "share_of_atoms": 0.7, "formation_energy_eV_per_atom": -1.416, "structure_is_from": "the Materials Project"}, {"formula": "PbBrCl", "space_group": "Pnma", "share_of_atoms": 0.188, "formation_energy_eV_per_atom": -1.278, "structure_is_from": "the Materials Project"}, {"formula": "Tl3PbBr5", "space_group": "P2_12_12_1", "share_of_atoms": 0.113, "formation_energy_eV_per_atom": -1.0, "structure_is_from": "the Materials Project"}], "energy_above_that_mixture_meV_per_atom": 45}, "notes_on_the_results": {"notes": ["DFT reaches this structure both by itself and after a learned potential has taken the relaxation's first steps. No distortion of lower symmetry was looked for, except any that an order of spins or orbitals brings, so the crystal may be unstable against one.", "The crystal's relaxation moved far from the starting structure.", "Through its 6 Cl, Tl shares edges with 2 Tl and 6 Pb, and corners with 6 Pb. Through its 2 Br and 6 Cl, Pb shares faces with 2 Pb, edges with 3 Tl and 5 Pb, and corners with 3 Tl and 2 Pb.", "No moments survive from a start with parallel spins.", "The band gap is indirect, from the zone-boundary point k = (1, 0, 0) to the zone-boundary point k = (1, 0, −0.5). The least direct gap lies at the zone-boundary point k = (1, 0, 0). Here k is in the reciprocal axes of the conventional cell."], "on_the_method": {"known_error": "On compounds with a large volume per atom in our tests, it missed measured formation enthalpies by 0.06 eV per atom and volumes by 1.7% on average. Its competing phases and elements may have used any of our builds. Put on one zero, their energies agreed within 0.13 meV per atom in nine of ten, but about one magnetic run in fifty ended in another state."}}, "run_times": {"relaxation_and_ground_state": ["The learned potential PET-MAD, first guess at the structure, which DFT may not use (8 atoms): 14 s on 4 vCPUs (AMD EPYC).", "r²SCAN+rVV10 single point, 3 runs (8 atoms): from 10 s (36 k-points) to 25 s (48 k-points, spin-polarised) on 4 vCPUs (Intel Xeon), summing to 50 s.", "r²SCAN+rVV10 relaxation, 2 runs (8 atoms): 6 s (200 k-points, 2 steps) and 13 s (48 k-points, 7 steps) on 16 vCPUs (Intel Xeon).", "r²SCAN+rVV10 relaxation, 2 runs (8 atoms): 13 s (36 k-points, 4 steps) and 17 s (24 k-points, 8 steps) on 4 vCPUs (Intel Xeon).", "r²SCAN+rVV10 single point with band energies (8 atoms, 48 k-points, bands at 98 k-points): 6 s on 16 vCPUs (Intel Xeon).", "r²SCAN+rVV10 single point with band energies, 2 runs (8 atoms, 48 k-points): 12 s (bands at 10 k-points) and 14 s (bands at 46 k-points) on 4 vCPUs (Intel Xeon).", "r²SCAN+rVV10+SOC single point with band energies, 2 runs (8 atoms, 36 k-points): 9 s (bands at 10 k-points) and 19 s (with a search for the band edges over many further k-points) on 16 vCPUs (Intel Xeon).", "Together these used 22 vCPU-minutes."]}}